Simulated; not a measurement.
{"material": "amorphous Si₂N₂O", "defect": "Ir in place of Si", "method": "These results are calculated by density functional theory, in the hybrid HSE06 unless a key names another functional. The film is modelled by 6 periodic cells, with no surface, which were chosen from 32 for a low energy, a wide gap and few dangling bonds. First the learned potential PET-MAD-S 1.6 quenched 1 from the melt at about 60 K/ps, with springs to keep hot anions from pairing; learned NEP potentials quenched 5 from the melt at about 4 K/ps and a chosen density, with springs against gas molecules, and the learned PET-MAD-S 1.6 annealed those. r²SCAN then aged each by keeping whichever of over 100 local disturbances lowered it, and r²SCAN+rVV10 relaxed it to zero stress. Plain r²SCAN then relaxed its atoms once more. Each site is a random Si atom of a cell. The film only relaxes about the defect, and isn't melted or annealed with it, so an impurity that was there during growth may be bonded otherwise. Our plane-wave PAW DFT code relaxed each charge at fixed volume and spin, first in r²SCAN (500 eV) from distorted starts and from the neighbouring charges' structures, and then in HSE06 (450 eV) from the best of those, at the k-point (¼, ¼, ¼), with Γ too for the band edges. Spin–orbit coupling and zero-point motion are left out. Charged cells have Kumagai and Oba's correction, and vertical levels that of Gake et al., both in our own code, with the film's dielectric constants from perturbation theory in r²SCAN, at Γ in one to three of its cells.", "known_error": "In our tests, mostly on vacancies, H and main-group guests in oxides and nitrides, a site's thermodynamic level in HSE06 moved by 0.05 eV in VASP at the same structures (root mean square), by 0.2 in a cell four times as large, and by 0.2 with 60% more starts, which moved a mean of six sites by 0.1. Most hardly moved, and a few by 1 eV or more. Those starts moved HSE06's vertical levels by 0.4 eV, and formation energies in both HSE06 and r²SCAN by 0.2, apart from two sites in Si₃N₄. Where we compared them, HSE06's gaps of such cells lay from about 1.5 eV under measured ones (SiO₂ and AlN) to about 1 over (Nb₂O₅), so whether a level near an edge is in a real film's gap isn't settled.", "check_against_measurements": "We found no measured level of an identified defect in an amorphous nitride. In HSE06, eleven vertical levels in amorphous oxides were 0.9 eV from measured absorption, photoemission and detrapping energies (root mean square), which misses our bar of 0.6, though an absorption also has the attraction that these leave out. The error in a change was 1.2 eV, against 2.1 for predicting none. HSE06's thermodynamic levels in two silicate glasses failed against redox potentials in melts: under 80% of pairs were in order, and changes were worse than predicting none. A melt compensates each charge and these cells don't, and the errors follow the defect's charge, by about 1 eV for each unit.", "definitions": "A level is the Fermi level at which two relaxed charges are equal in energy, whatever barrier lies between them. A vertical level keeps the atoms of its first charge, and has no attraction between electron and hole. Each method's edges are its own highest filled and lowest empty levels of the same cell with nothing added. They can be tail states, and they and the film's own traps can lie on the miscoordinated atoms that a fast quench leaves. U is the level at which a charge gains an electron less that at which it loses one. It is given only at sites where every carrier is on or beside the defect, and the spin on the Ir changes in both steps with no bond between anions made or broken, so its mean needn't be the difference of the mean levels. A carrier counts as spread if under about half of it lies in a sphere of 15 atoms' volume. So small a cell can't hold a shallow, hydrogen-like state. A state with no unpaired electron is spin-restricted. Each method has its own state of each charge, which is the lowest that it found, except that one with a spread carrier has to be 0.7 eV lower to count, and one with a carrier trapped elsewhere 0.5 eV. Charges that weren't tried can be lower, as the film itself can trap further carriers. A bond is any contact within 0.45 Å of the covalent radii's sum that no third atom bridges at over 80°. Formation energies have the Fermi level at the method's own valence edge, and exchange atoms with fcc Ir and Si. They leave out what the glass itself gained, where undoing the defect shows a gain. If the Ir held all the change, its formal valence would be the charge plus 4. An atom's spin or share is that in its Voronoi cell.", "charges_tried": ["+1", "0", "−1", "−2"], "charges_left_out_as_too_large_for_the_cell": ["−3"], "site": "6 of 6", "place_angstrom": [8.55, 9.61, 0.88], "bonds_of_the_Si_that_was_there_in_r2scan": "O at 1.67, N at 1.75, N at 1.77, N at 1.84 Å", "the_host_cells_atoms_by_number_of_bonds_in_r2scan": {"N": {"3": 44}, "O": {"2": 20, "3": 2}, "Si": {"4": 42, "5": 2}}, "structure_before_relaxing_made_from_the_r2scan_host": {"lattice_angstrom": [[10.602, 0.083, -0.054], [0.084, 11.062, -0.032], [-0.054, -0.032, 10.816]], "positions_angstrom": {"N1": [1.18, 4.73, 6.43], "N2": [1.58, 5.72, 3.87], "N3": [7.95, 3.45, 2.6], "N4": [6.39, 2.63, 0.89], "N5": [0.71, 10.54, 4.69], "N6": [7.68, 6.04, 6.36], "N7": [5.09, 1.87, 3.32], "N8": [0.5, 0.35, 10.41], "N9": [1.75, 10.67, 7.6], "N10": [3.73, 3.99, 5.15], "N11": [10.57, 3.55, 3.62], "N12": [10.17, 7.51, 6.52], "N13": [0.47, 1.92, 6.33], "N14": [1.13, 6.64, 10.46], "N15": [5.77, 1.3, 9.47], "N16": [9.42, 2.08, 1.14], "N17": [5.32, 9.5, 9.59], "N18": [10.58, 5.58, 1.64], "N19": [3.13, 9.51, 5.32], "N20": [6.38, 7.42, 2.72], "N21": [7.07, 0.59, 7.64], "N22": [2.62, 10.17, 10.61], "N23": [6.09, 7.38, 8.45], "N24": [8.04, 8.15, 4.47], "N25": [5.72, 9.97, 3.44], "N26": [0.22, 8.9, 9.09], "N27": [7.38, 8.5, 0.16], "N28": [8.34, 10.9, 10.56], "N29": [8.08, 9.09, 7.98], "N30": [3.73, 8.57, 7.42], "N31": [8.54, 4.3, 10.58], "N32": [3.04, 10.73, 2.77], "N33": [9.77, 10.49, 6.89], "N34": [2.86, 6.34, 1.61], "N35": [1.71, 4.02, 0.22], "N36": [4.87, 0.29, 1.04], "N37": [4.46, 8.61, 1.33], "N38": [9.27, 6.07, 4.09], "N39": [8.59, 10.11, 2.65], "N40": [3.58, 7.42, 9.87], "N41": [3.68, 2.65, 10.72], "N42": [8.71, 1.93, 9.42], "N43": [9.44, 1.37, 3.97], "N44": [8.12, 6.32, 1.61], "O45": [0.46, 10.69, 2.09], "O46": [4.87, 2.58, 7.28], "O47": [5.35, 7.4, 5.78], "O48": [2.03, 2.79, 8.4], "O49": [5.41, 4.29, 3.02], "O50": [7.57, 10.56, 5.29], "O51": [3.0, 5.02, 9.05], "O52": [4.33, 0.14, 7.2], "O53": [5.16, 5.25, 7.16], "O54": [7.67, 3.92, 7.96], "O55": [6.46, 3.69, 5.6], "O56": [5.51, 6.3, 0.45], "O57": [1.63, 7.01, 8.02], "O58": [2.65, 6.65, 5.86], "O59": [9.03, 3.58, 5.77], "O60": [1.61, 8.43, 3.27], "O61": [1.81, 1.58, 1.53], "O62": [2.93, 3.52, 2.62], "O63": [3.9, 7.56, 3.81], "O64": [10.26, 3.92, 8.35], "O65": [10.0, 8.79, 0.72], "O66": [9.3, 6.73, 10.06], "Si67": [0.99, 6.46, 6.71], "Si68": [0.83, 3.27, 7.41], "Si69": [1.46, 5.56, 0.87], "Si70": [4.6, 0.22, 2.77], "Si71": [0.49, 0.11, 6.39], "Si72": [4.19, 3.35, 3.59], "Si73": [10.58, 5.25, 3.33], "Si74": [7.97, 6.9, 3.22], "Si75": [5.02, 3.87, 6.34], "Si76": [5.09, 8.48, 2.91], "Si77": [1.33, 10.3, 9.33], "Si78": [4.08, 7.1, 0.64], "Si79": [2.56, 2.9, 1.18], "Si80": [10.09, 2.6, 5.0], "Si81": [8.82, 3.58, 9.04], "Si82": [7.42, 0.81, 9.34], "Si83": [2.66, 3.58, 9.68], "Si84": [7.76, 4.31, 6.38], "Si85": [2.15, 9.88, 3.95], "Si86": [10.47, 7.86, 10.28], "Si87": [4.6, 8.18, 8.77], "Si88": [8.03, 3.11, 0.84], "Si89": [3.24, 10.12, 6.94], "Si90": [9.8, 8.94, 7.67], "Si91": [5.43, 1.14, 7.81], "Si92": [4.38, 9.95, 0.17], "Si93": [2.38, 5.04, 5.22], "Si94": [8.05, 10.49, 6.83], "Si95": [1.72, 11.09, 1.07], "Si96": [9.41, 2.57, 2.75], "Si97": [3.81, 7.97, 5.78], "Si98": [6.9, 8.67, 9.28], "Si99": [6.31, 2.99, 2.57], "Si100": [2.34, 6.48, 9.31], "Si101": [8.84, 7.02, 5.48], "Si102": [10.1, 10.91, 3.35], "Si103": [6.14, 6.57, 6.96], "Si104": [2.43, 7.05, 3.11], "Si105": [5.16, 1.74, 0.12], "Si106": [7.42, 9.69, 3.92], "Si107": [9.22, 5.72, 0.52], "Si108": [6.75, 7.16, 1.07], "Si109": [9.57, 1.02, 10.62], "Ir110": [8.55, 9.61, 0.88]}}, "gap_in_hse06_ev": 4.62, "gap_in_r2scan_ev": 3.67, "levels": [{"charges": "+1/0", "above_valence_edge_in_hse06_ev": 1.1, "below_conduction_edge_in_hse06_ev": 3.52, "above_valence_edge_in_r2scan_ev": 0.62}, {"charges": "0/−1", "above_valence_edge_in_hse06_ev": 2.21, "below_conduction_edge_in_hse06_ev": 2.41, "above_valence_edge_in_r2scan_ev": 1.77}, {"charges": "−1/−2", "above_valence_edge_in_hse06_ev": 2.94, "below_conduction_edge_in_hse06_ev": 1.68, "above_valence_edge_in_r2scan_ev": 2.28}], "vertical_levels": [{"from_charge": "+1", "to_charge": "0", "above_valence_edge_in_hse06_ev": 2.21, "below_conduction_edge_in_hse06_ev": 2.41}, {"from_charge": "0", "to_charge": "+1", "above_valence_edge_in_hse06_ev": 0.31, "below_conduction_edge_in_hse06_ev": 4.31}, {"from_charge": "0", "to_charge": "−1", "above_valence_edge_in_hse06_ev": 3.02, "below_conduction_edge_in_hse06_ev": 1.6}, {"from_charge": "−1", "to_charge": "0", "above_valence_edge_in_hse06_ev": 1.44, "below_conduction_edge_in_hse06_ev": 3.18}, {"from_charge": "−1", "to_charge": "−2", "above_valence_edge_in_hse06_ev": 4.51, "below_conduction_edge_in_hse06_ev": 0.11}, {"from_charge": "−2", "to_charge": "−1", "above_valence_edge_in_hse06_ev": 1.73, "below_conduction_edge_in_hse06_ev": 2.89}], "u_by_charge_in_hse06_ev": {"0": 1.11, "−1": 0.73}, "states_in_hse06": [{"charge": "+1", "unpaired_electrons": 0, "carriers": "on or beside the defect", "lowest_of_the_charges_tried_at_fermi_levels": "below 1.10 eV", "formation_energy_in_r2scan_ev": 5.7, "correction_included_in_hse06_ev": 0.44, "bonds_of_the_added_Ir": "O at 1.88, N at 1.88, N at 1.88, N at 2.04, O at 2.37 Å", "other_minima": [{"uncorrected_energy_over_this_in_hse06_ev": 0.14, "unpaired_electrons": 2}], "unpaired_electrons_tried_in_either_method": [0, 2, 4], "starts": {"HSE06": 2, "r²SCAN": 18}, "largest_force_ev_per_angstrom": 0.02, "relaxed_positions_of_atoms_that_moved_over_0.15_angstrom": {"N14": [1.19, 6.49, 10.38], "N27": [7.5, 8.57, 0.09], "N39": [8.6, 10.1, 2.85], "O45": [0.24, 10.63, 2.01], "O65": [10.28, 8.47, 0.79], "Si86": [10.56, 7.71, 10.18], "Si106": [7.31, 9.63, 4.02], "Ir110": [8.9, 9.72, 1.03]}}, {"charge": "0", "unpaired_electrons": 1, "carriers": "on or beside the defect", "lowest_of_the_charges_tried_at_fermi_levels": "above 1.10 eV and below 2.21 eV", "formation_energy_in_r2scan_ev": 6.32, "bonds_of_the_added_Ir": "N at 1.91, O at 1.95, N at 1.95, N at 2.01 Å", "atoms_with_most_spin": [{"atom": "Ir110", "spin": 0.63}, {"atom": "N39", "spin": 0.1, "from_the_added_atom_angstrom": 2.0, "bonds": "Si at 1.76, Si at 1.78, Ir at 1.95 Å"}], "other_minima": [{"uncorrected_energy_over_this_in_hse06_ev": 0.42, "unpaired_electrons": 3}], "unpaired_electrons_tried_in_either_method": [1, 3, 5], "starts": {"HSE06": 2, "r²SCAN": 20}, "largest_force_ev_per_angstrom": 0.045, "relaxed_positions_of_atoms_that_moved_over_0.15_angstrom": {"N27": [7.45, 8.42, -0.01], "N39": [8.71, 10.11, 2.91], "O65": [10.19, 8.46, 0.92], "Si102": [10.18, 10.95, 3.47], "Ir110": [8.66, 9.66, 1.01]}}, {"charge": "−1", "unpaired_electrons": 0, "carriers": "on or beside the defect", "lowest_of_the_charges_tried_at_fermi_levels": "above 2.21 eV and below 2.94 eV", "formation_energy_in_r2scan_ev": 8.1, "correction_included_in_hse06_ev": 0.09, "bonds_of_the_added_Ir": "N at 1.96, N at 1.98, O at 2.01, N at 2.05 Å", "other_minima": [{"uncorrected_energy_over_this_in_hse06_ev": 0.25, "unpaired_electrons": 2}, {"uncorrected_energy_over_this_in_hse06_ev": 0.51, "unpaired_electrons": 0}, {"uncorrected_energy_over_this_in_hse06_ev": 0.87, "unpaired_electrons": 4}], "unpaired_electrons_tried_in_either_method": [0, 2, 4], "starts": {"HSE06": 4, "r²SCAN": 19}, "largest_force_ev_per_angstrom": 0.019, "relaxed_positions_of_atoms_that_moved_over_0.15_angstrom": {"N5": [0.83, 10.6, 4.78], "N8": [0.36, 0.24, 10.42], "N27": [7.43, 8.32, -0.07], "N28": [8.12, 10.88, 10.41], "N32": [3.17, 10.76, 2.88], "N39": [8.8, 10.1, 2.96], "O45": [0.58, 10.68, 2.2], "O65": [10.17, 8.53, 0.95], "Si95": [1.59, 11.09, 0.98], "Si102": [10.23, 10.92, 3.48], "Si109": [9.41, 0.89, 10.63], "Ir110": [8.5, 9.65, 1.06]}}, {"charge": "−2", "unpaired_electrons": 1, "carriers": "on or beside the defect", "lowest_of_the_charges_tried_at_fermi_levels": "above 2.94 eV", "formation_energy_in_r2scan_ev": 10.38, "correction_included_in_hse06_ev": 0.69, "bonds_of_the_added_Ir": "N at 1.98, O at 2.01, N at 2.02, N at 2.29, Si at 2.30 Å", "atoms_with_most_spin": [{"atom": "Ir110", "spin": 0.63}, {"atom": "N27", "spin": 0.17, "from_the_added_atom_angstrom": 2.0, "bonds": "Si at 1.69, Si at 1.70, Ir at 1.98 Å"}], "other_minima": [{"uncorrected_energy_over_this_in_hse06_ev": 0.87, "unpaired_electrons": 3}], "unpaired_electrons_tried_in_either_method": [1, 3], "starts": {"HSE06": 2, "r²SCAN": 17}, "largest_force_ev_per_angstrom": 0.044, "relaxed_positions_of_atoms_that_moved_over_0.15_angstrom": {"N3": [7.95, 3.3, 2.51], "N8": [0.18, 0.16, 10.32], "N15": [5.54, 1.34, 9.37], "N16": [9.21, 1.64, 1.19], "N19": [3.13, 9.38, 5.41], "N20": [6.57, 7.77, 2.44], "N21": [6.96, 0.7, 7.54], "N22": [2.47, 10.22, 10.57], "N24": [7.82, 8.03, 4.58], "N26": [0.15, 8.78, 9.01], "N27": [7.45, 8.09, -0.02], "N28": [7.93, 10.62, 10.07], "N31": [8.68, 4.13, 10.63], "N32": [3.2, 10.86, 3.08], "N37": [4.33, 8.69, 1.32], "N39": [8.81, 10.02, 3.11], "N42": [8.43, 1.9, 9.62], "N44": [7.91, 5.93, 1.66], "O46": [4.77, 2.61, 7.14], "O50": [7.41, 10.55, 5.4], "O56": [5.31, 6.2, 0.61], "O61": [1.69, 1.52, 1.35], "O62": [2.89, 3.36, 2.66], "O63": [4.04, 7.53, 3.67], "O64": [10.25, 3.74, 8.36], "O65": [10.24, 8.73, 0.72], "O66": [9.33, 6.57, 10.12], "Si74": [8.12, 7.07, 3.06], "Si77": [1.2, 10.18, 9.28], "Si82": [7.16, 0.84, 9.22], "Si88": [8.03, 2.85, 0.71], "Si91": [5.31, 1.19, 7.7], "Si95": [1.38, 11.1, 0.86], "Si96": [9.35, 2.41, 2.73], "Si97": [3.85, 7.94, 5.93], "Si98": [7.06, 8.97, 9.41], "Si102": [10.21, 10.89, 3.48], "Si106": [7.45, 9.65, 4.07], "Si107": [9.16, 5.6, 0.6], "Si108": [6.72, 6.91, 0.95], "Si109": [9.17, 0.6, 10.59], "Ir110": [8.42, 8.79, 1.56]}}]}